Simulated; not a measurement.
{"formula": "Au8Zn", "space_group": "Immm", "property": "Bader charges", "method": {"name": "r²SCAN, with Bader's analysis of the density", "program": "our DFT code", "known_error": "In our tests on over 100 crystals, our DFT code's and VASP's mean charges of an element differed by 0.01 e in the median, and by about 0.3 e at most, in perchlorates, where our DFT code's match a calculation with all the electrons."}, "notes": ["A Bader charge is not an oxidation state: in a salt it's usually smaller, and in an alloy it also counts how the atoms share the space.", "Our own script averages the atoms' charges, and gives any maximum of the density on a bond between two like atoms of a non-metal or metalloid to those atoms.", "Electrons between the atoms, as in an electride, count as an atom's unless the density has a maximum there.", "The values leave out spin–orbit coupling."], "structure": {"cell": {"a": 4.077, "b": 8.688, "c": 8.721}, "sites": [["Au", "4g", 0, 0.3296, 0], ["Au", "4i", 0, 0, 0.3296], ["Au", "8l", 0, 0.3376, 0.3378], ["Zn", "2a", 0, 0, 0]], "relaxed_in": "r²SCAN", "starting_structure": "a calculated one from the Alexandria database"}, "values": {"mean_charges_e": {"Au": -0.09, "Zn": 0.73}, "mean_basin_volumes_Å3": {"Au": 17.9, "Zn": 11.4}}, "ground_state": {"method": "r²SCAN", "program": "our DFT code", "energy_above_hull_meV_per_atom": 7, "magnetic_order": "none"}, "notes_on_the_results": {"notes": ["The remaining notes are on the crystal's structure and ground state.", "The crystal's structure is within 0.1 Å of space group I4/mmm.", "The crystal's relaxation began in space group C2/m with 9 atoms in the primitive cell, and ended within 0.03 Å of the higher symmetry of space group Immm."]}, "run_times": {"this_property": ["Our DFT code, r²SCAN single point with Bader charges (9 atoms, 600 k-points): 15 s on 16 vCPUs (AMD EPYC)."]}}